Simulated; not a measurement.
{"material": "amorphous SiO₂/largely crystalline HfO₂ with an oxide layer of Ra, at 3.6×10¹⁴ cations/cm²", "family": "thinner and thicker dipole layers between amorphous silica and largely crystalline hafnia", "design": {"dopant": "Ra", "codopant": null, "share": 50, "cations": 4}, "added_cations_1e14_per_cm2": {"Ra": 3.63}, "method": "Learned potentials made this structure. NEP89 quenched the two films, and PET-MAD relaxed them, and then, with every mass set to 25 u, melted the middle of the stack at 5000 K, held it at 3200 K for 4.5 ps, cooled it to 1400 K in 9 ps and then to 100 K, and relaxed it. r²SCAN at 500 eV (PAW, Γ point, dipole correction) then relaxed it for up to 12 steps, towards 0.12 eV/Å. Atoms tagged 0 stayed where the potentials put them, and those tagged 2 moved as one body. The undoped stacks' and crystalline oxides' values were calculated beforehand in the DFT code, with the same PAW files. A threshold shift is the vacuum step of a blank, which is the same stack with a layer of HfO₂, less this stack's. The blank's layer has as many cations as this one. What HSE06 adds to the blank is taken from a blank with eight. No cell was tested for whether bonds still join the silica to the hafnia.", "check_against_measurements": "At this dose the method failed its check. With La, Al and Y, mean shifts from the blank were 0.165 V off, where predicting no shift gives 0.166, though the three came out in the measured order. From the stack with no layer, which wasn't the check's zero, they were 0.05 V off. The measured values were interpolated or scaled from other doses, and the other elements and quantities are unchecked at this one. No measured shift was compared for Ra.", "limits": "There is no silicon channel, gate metal or fixed charge, and the layer was put at the interface by hand. The potentials have no explicit long-range electrostatics. PET-MAD's energies favour large dipoles more than r²SCAN's do, so it probably exaggerates differences between layers. The slab's free faces can set its gap. The melt's height is fixed by an assumed volume for each oxide, which the added thickness mostly repeats.", "note": "This is one small glass. Its step scatters from glass to glass by 0.6 to 1.2 V, depending on the layer, so only the mean of many is a prediction. A state's shares are as the DFT code divides it among the atoms, and another division would give other shares.", "zero_of_the_shifts": "The blank only adds HfO₂ to HfO₂, which should shift nothing, yet its vacuum step lies 0.21 ± 0.05 V from that of the stack with no layer, for an unknown cause. So the zero of these shifts is unsure by about that much, and those from the blank were mostly more negative than the measured ones.", "threshold_shift_of_all_cells_V": {"mean": -0.875, "standard_error": 0.082, "cells": 128, "mean_from_the_stack_with_no_layer": -0.662}, "r2SCAN": {"vacuum_step_hafnia_less_silica_eV": -1.481, "slab_gap_eV": 3.707, "highest_filled_state_shares": {"Si": 0.04, "O": 0.9, "Hf": 0.01, "Ra": 0.05}, "lowest_empty_state_shares": {"Si": 0.0, "O": 0.4, "Hf": 0.6, "Ra": 0.0}, "threshold_shift_V": 0.329, "largest_force_left_eV_per_angstrom": 0.107, "dopants": {"Ra": {"effective_coordination_number": 5.36, "oxygen_bond_angstrom": 2.772, "share_of_its_oxygens_on_Si": 0.48, "share_of_its_oxygens_on_Hf": 0.71}}, "Si_O_Si_bridges": 44, "oxygens_on_one_Si": 8, "O_O_bonds": 0}, "structure_from_the_learned_potentials": {"cell_angstrom": [10.5, 10.5, 29.0], "elements": "Si O O O O Si O Si O O O O O O O O Si O O O O Si Si O Si Si Si Si O O O O O O O O O Si O O O Si Si O O O Si O Si Si Si Si O O Si O O O O O O O Si Si O O Si Si O Si O O Hf O O O Hf O O Hf O Hf Hf Hf O O O Hf Hf Hf O O O O O O O O O O O Hf O Hf Hf O O O Hf Hf O Hf O Hf O O O O O Hf Hf O O O O O Hf O O O O Hf Hf O Hf O O O O O O O Hf Hf O O O Ra Ra Ra Ra O", "tags": "11111001100110100000000001110111011111111100100110011011011010110000000121211111112121121212121212212222112111111121222221222111221221112222122211111111", "positions_angstrom": [[1.406, 8.757, 12.994], [7.553, 5.179, 11.832], [7.807, 9.815, 13.028], [1.827, 7.619, 11.907], [4.08, 10.291, 10.728], [8.188, 0.898, 7.092], [1.486, 5.811, 5.444], [2.871, 0.481, 11.491], [10.039, 6.328, 11.245], [5.612, 6.841, 7.44], [10.018, 4.666, 8.703], [8.114, 3.292, 10.084], [6.497, 5.417, 9.511], [2.063, 1.444, 8.063], [8.744, 8.947, 10.686], [3.98, 1.221, 6.115], [5.26, 0.381, 6.686], [0.76, 6.857, 7.759], [5.217, 0.581, 8.286], [10.128, 4.132, 6.196], [8.543, 2.496, 7.419], [6.962, 6.324, 8.239], [1.515, 7.2, 6.353], [6.756, 0.891, 6.28], [4.861, 9.972, 9.394], [1.165, 6.243, 11.38], [9.372, 2.355, 10.58], [7.774, 0.958, 12.801], [9.312, 0.175, 6.118], [3.565, 1.876, 12.007], [9.889, 6.164, 16.07], [1.498, 5.076, 12.454], [3.102, 7.544, 6.566], [2.338, 10.106, 12.782], [5.159, 3.198, 13.679], [1.521, 8.211, 14.506], [6.275, 9.431, 9.994], [0.357, 3.925, 12.872], [1.634, 0.384, 10.434], [10.209, 1.638, 9.39], [5.629, 3.461, 11.063], [0.28, 5.046, 16.873], [1.259, 4.335, 6.157], [4.125, 8.691, 8.701], [1.71, 5.791, 9.952], [7.865, 5.227, 7.373], [2.407, 1.551, 6.433], [8.465, 7.35, 12.954], [8.896, 5.905, 12.326], [0.943, 5.465, 8.58], [9.067, 4.085, 7.452], [7.745, 9.155, 9.414], [6.191, 1.206, 12.358], [0.387, 9.993, 7.983], [8.846, 8.834, 12.299], [8.181, 1.677, 14.134], [1.448, 0.438, 5.737], [8.726, 1.208, 11.504], [0.074, 5.07, 18.49], [7.754, 7.709, 8.671], [10.392, 3.245, 11.475], [8.077, 10.421, 8.438], [6.936, 4.302, 10.597], [5.135, 2.461, 12.279], [0.643, 8.482, 5.8], [5.111, 9.277, 6.361], [0.287, 9.986, 6.359], [4.492, 8.036, 7.244], [2.027, 2.975, 5.7], [0.948, 0.635, 8.984], [1.867, 4.512, 7.66], [1.083, 3.022, 13.921], [8.409, 9.734, 22.018], [0.256, 2.763, 19.518], [4.528, 9.727, 23.504], [4.16, 2.74, 16.37], [1.178, 0.963, 19.549], [9.941, 9.308, 16.204], [5.118, 0.62, 18.424], [3.77, 6.395, 17.902], [7.576, 8.271, 17.732], [6.639, 7.826, 19.391], [0.574, 0.972, 23.115], [3.678, 9.766, 17.861], [7.294, 0.985, 21.735], [0.009, 9.797, 19.699], [2.58, 9.688, 19.877], [5.826, 0.98, 23.129], [0.697, 7.743, 16.323], [3.166, 6.218, 22.024], [10.359, 0.922, 17.839], [1.719, 9.72, 23.542], [1.729, 5.799, 16.58], [4.528, 6.221, 23.506], [3.111, 4.434, 18.318], [1.721, 6.217, 23.543], [5.588, 5.889, 18.838], [6.974, 6.233, 23.556], [1.724, 2.718, 23.542], [2.332, 6.335, 19.887], [4.578, 4.477, 21.541], [0.577, 7.97, 23.119], [4.575, 0.975, 21.543], [0.576, 4.47, 23.118], [3.949, 2.524, 18.253], [7.891, 6.279, 19.936], [4.532, 2.729, 23.498], [2.285, 8.109, 17.735], [9.307, 2.69, 18.082], [1.226, 8.13, 19.636], [5.63, 2.931, 19.331], [6.728, 1.124, 19.53], [9.597, 4.886, 13.385], [1.568, 4.383, 19.633], [9.821, 0.984, 21.531], [7.836, 4.143, 17.699], [9.826, 7.978, 21.536], [4.579, 7.969, 21.546], [9.779, 9.733, 23.489], [5.825, 4.48, 23.131], [8.412, 6.233, 22.024], [4.812, 8.206, 18.546], [7.297, 7.981, 21.738], [6.974, 2.731, 23.55], [6.971, 9.731, 23.548], [2.478, 1.026, 17.989], [6.942, 4.519, 19.414], [7.581, 9.716, 19.873], [2.048, 0.97, 21.727], [9.78, 6.228, 23.497], [8.111, 2.71, 19.913], [8.41, 2.734, 22.02], [3.164, 9.721, 22.025], [10.307, 7.824, 18.258], [9.193, 9.619, 18.056], [4.59, 6.277, 16.206], [9.823, 4.482, 21.535], [2.052, 7.968, 21.734], [7.296, 4.486, 21.74], [2.048, 4.469, 21.729], [2.697, 2.621, 19.99], [9.782, 2.73, 23.491], [5.827, 7.977, 23.133], [3.164, 2.721, 22.02], [10.486, 3.483, 16.549], [7.873, 1.061, 17.89], [3.804, 10.058, 16.012], [3.31, 4.63, 14.61], [7.277, 6.315, 15.829], [5.976, 1.103, 15.502], [1.218, 0.972, 15.378], [10.37, 9.203, 12.72]]}, "structure_after_r2SCAN": {"cell_angstrom": [10.5, 10.5, 29.0], "elements": "Si O O O O Si O Si O O O O O O O O Si O O O O Si Si O Si Si Si Si O O O O O O O O O Si O O O Si Si O O O Si O Si Si Si Si O O Si O O O O O O O Si Si O O Si Si O Si O O Hf O O O Hf O O Hf O Hf Hf Hf O O O Hf Hf Hf O O O O O O O O O O O Hf O Hf Hf O O O Hf Hf O Hf O Hf O O O O O Hf Hf O O O O O Hf O O O O Hf Hf O Hf O O O O O O O Hf Hf O O O Ra Ra Ra Ra O", "tags": "11111001100110100000000001110111011111111100100110011011011010110000000121211111112121121212121212212222112111111121222221222111221221112222122211111111", "positions_angstrom": [[1.284, 8.879, 13.044], [7.492, 5.223, 11.824], [7.675, 9.87, 12.997], [1.675, 7.674, 12.005], [4.065, 10.259, 10.729], [8.188, 0.898, 7.092], [1.486, 5.811, 5.444], [2.844, 0.47, 11.46], [9.94, 6.351, 11.222], [5.612, 6.841, 7.44], [10.018, 4.666, 8.703], [8.109, 3.34, 10.076], [6.476, 5.423, 9.494], [2.063, 1.444, 8.063], [8.724, 8.967, 10.689], [3.98, 1.221, 6.115], [5.26, 0.381, 6.686], [0.76, 6.857, 7.759], [5.217, 0.581, 8.286], [10.128, 4.132, 6.196], [8.543, 2.496, 7.419], [6.962, 6.324, 8.239], [1.515, 7.2, 6.353], [6.756, 0.891, 6.28], [4.861, 9.972, 9.394], [1.061, 6.305, 11.389], [9.324, 2.356, 10.61], [7.623, 1.01, 12.777], [9.312, 0.175, 6.118], [3.475, 1.918, 11.845], [9.69, 6.524, 16.187], [1.413, 5.121, 12.429], [3.102, 7.544, 6.566], [2.286, 10.159, 12.775], [4.902, 3.253, 13.632], [1.345, 8.462, 14.602], [6.27, 9.428, 9.986], [0.278, 3.998, 12.918], [1.622, 0.297, 10.4], [10.218, 1.651, 9.435], [5.595, 3.489, 11.048], [0.087, 5.394, 16.972], [1.259, 4.335, 6.157], [4.125, 8.691, 8.701], [1.657, 5.87, 9.963], [7.865, 5.227, 7.373], [2.407, 1.551, 6.433], [8.39, 7.42, 12.952], [8.815, 5.968, 12.342], [0.943, 5.465, 8.58], [9.067, 4.085, 7.452], [7.741, 9.156, 9.414], [6.038, 1.253, 12.367], [0.387, 9.993, 7.983], [8.756, 8.908, 12.309], [8.044, 1.778, 14.077], [1.448, 0.438, 5.737], [8.57, 1.22, 11.46], [-0.108, 5.43, 18.595], [7.754, 7.709, 8.671], [10.308, 3.206, 11.579], [8.077, 10.421, 8.438], [6.905, 4.32, 10.597], [4.998, 2.514, 12.24], [0.643, 8.482, 5.8], [5.111, 9.277, 6.361], [0.287, 9.986, 6.359], [4.492, 8.036, 7.244], [2.027, 2.975, 5.7], [0.948, 0.635, 8.984], [1.867, 4.512, 7.66], [1.024, 3.206, 14.037], [8.056, 10.134, 22.187], [0.044, 3.15, 19.688], [4.175, 10.127, 23.673], [4.144, 3.205, 16.56], [0.976, 1.35, 19.657], [9.788, 9.656, 16.351], [4.918, 1.007, 18.569], [3.578, 6.77, 17.955], [7.389, 8.652, 17.873], [6.419, 8.217, 19.496], [0.221, 1.372, 23.284], [3.488, 10.158, 17.992], [6.941, 1.385, 21.904], [-0.185, 10.167, 19.857], [2.367, 10.088, 20.031], [5.473, 1.38, 23.297], [0.51, 8.068, 16.425], [2.813, 6.618, 22.193], [10.156, 1.292, 18.008], [1.366, 10.12, 23.711], [1.542, 6.131, 16.688], [4.175, 6.622, 23.674], [2.927, 4.825, 18.479], [1.368, 6.617, 23.711], [5.43, 6.272, 18.849], [6.621, 6.634, 23.725], [1.37, 3.119, 23.71], [2.084, 6.719, 20.07], [4.225, 4.878, 21.709], [0.224, 8.371, 23.288], [4.222, 1.375, 21.712], [0.222, 4.87, 23.287], [3.772, 2.908, 18.387], [7.63, 6.672, 20.116], [4.178, 3.13, 23.666], [2.085, 8.491, 17.847], [9.119, 3.078, 18.234], [1.038, 8.514, 19.747], [5.424, 3.322, 19.502], [6.538, 1.514, 19.63], [9.527, 4.975, 13.409], [1.375, 4.772, 19.755], [9.468, 1.384, 21.7], [7.657, 4.539, 17.85], [9.473, 8.379, 21.704], [4.226, 8.37, 21.715], [9.426, 10.134, 23.658], [5.472, 4.88, 23.299], [8.059, 6.634, 22.192], [4.592, 8.578, 18.689], [6.944, 8.382, 21.907], [6.621, 3.131, 23.719], [6.618, 10.131, 23.716], [2.291, 1.416, 18.104], [6.731, 4.91, 19.532], [7.352, 10.106, 20.032], [1.695, 1.37, 21.896], [9.427, 6.628, 23.666], [7.891, 3.111, 20.067], [8.057, 3.134, 22.188], [2.811, 10.121, 22.194], [10.118, 8.187, 18.393], [9.024, 9.968, 18.188], [4.369, 6.683, 16.276], [9.47, 4.882, 21.703], [1.699, 8.369, 21.903], [6.943, 4.887, 21.908], [1.695, 4.87, 21.898], [2.466, 3.003, 20.144], [9.429, 3.13, 23.66], [5.474, 8.377, 23.302], [2.811, 3.122, 22.189], [10.262, 3.836, 16.667], [7.678, 1.468, 18.013], [3.626, 10.395, 16.149], [3.18, 4.877, 14.646], [7.033, 6.605, 16.026], [5.826, 1.447, 15.548], [1.012, 1.181, 15.498], [10.26, 9.334, 12.74]]}, "run_times": ["melt and quench of 2 cells with the learned potential PET-MAD, 64 runs (152 atoms): 1,861 to 4,522 s each on 4 vCPUs (AMD EPYC, Intel Xeon).", "r²SCAN relaxation, 128 runs (152 atoms): 225 to 1,373 s each on 16 vCPUs (AMD EPYC, Intel Xeon).", "HSE06 single point, 4 runs (152 atoms): 377 to 443 s each on 16 vCPUs (AMD EPYC)."]}